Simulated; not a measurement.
{"formula": "Sr2PtInO6", "space_group": "P2_1/c", "property": "band gap", "method": {"name": "HSE06, without phonons or spin–orbit coupling", "program": "dft", "known_error": "In our one test on a magnet of a 4d or 5d metal HSE06's gap was about 2 eV wider than the measured one, and in 44 magnetic insulators of 3d metals it missed by 0.7 eV on average."}, "notes": ["The least direct gap is taken within one spin.", "HSE06 with spin–orbit coupling isn't set up here for magnets.", "Spin–orbit coupling, which is left out, may change this gap.", "Coordinates of k are in the reciprocal axes of the conventional cell.", "The remaining notes are on the crystal's structure and ground state.", "Without a U, r²SCAN can turn an insulating oxide or halide with moments into a metal.", "The magnetic orders were compared without spin–orbit coupling, which is strong on Pt, and can change which is lowest.", "r²SCAN can give a metal moments that are too large, or that the real one lacks, and can choose the wrong order."], "caution": "Some of these results are doubtful; see the notes after them.", "structure": {"cell": {"a": 5.703, "b": 5.726, "c": 9.854, "beta": 125.09}, "sites": [["Sr", "4e", 0.2418, 0.037, 0.7493], ["Pt", "2a", 0, 0, 0], ["In", "2d", 0.5, 0, 0.5], ["O", "4e", 0.1603, 0.2208, 0.4603], ["O", "4e", 0.2384, 0.7036, 0.4604], ["O", "4e", 0.3151, 0.0164, 0.2402]], "relaxed_in": "r²SCAN", "starting_structure": "a calculated one from the Alexandria database"}, "values": {"band_gap_eV": 0.56, "gap_type": "indirect", "valence_top_at": "zone-boundary point k = (0.5, 0, 0)", "conduction_bottom_at": "Γ", "least_direct_gap_eV": 0.74, "least_direct_gap_at": "Γ", "band_gap_with_spin_orbit_eV": null, "sizes_of_the_largest_moments_within_atomic_spheres_μB": {"Pt": 0.38}}, "ground_state": {"method": "r²SCAN", "program": "dft", "energy_above_hull_meV_per_atom": 8, "band_gap_eV": 0.0, "band_gap_with_spin_orbit_eV": 0.0, "magnetic_order": "ferromagnetic", "kind_of_order_is_decided_in_this_method": false}, "notes_on_the_results": {"notes": ["Both edges belong to the minority spin.", "HSE06 can hold up moments and open a false gap in a compound of a 4d or 5d metal that is really a metal, as many ruthenates and molybdates are.", "The structure was relaxed as a metal's, since r²SCAN leaves it no gap.", "The remaining notes are on the crystal's structure and ground state.", "The magnetic order is undecided, since the lowest states are too close to rank with confidence.", "Spin–orbit coupling takes the ground state's largest spin moment from 0.32 to 0.13 μB."]}, "run_times": {"this_property": ["HSE06 single point with band energies, 2 runs (20 atoms, 60 k-points, spin-polarised): 3.2 min (bands at 14 k-points) and 3.4 min (bands at 5 k-points) on 16 vCPUs (AMD EPYC).", "PBEsol+U single point (20 atoms, 12 k-points, spin-polarised): 7 s on 4 vCPUs (AMD EPYC).", "HSE06 single point, with its SCF unconverged, 2 runs (20 atoms, 60 k-points, spin-polarised): 2.7 to 5.9 min each on 16 vCPUs (AMD EPYC).", "Together these used 4.0 vCPU-hours."]}}